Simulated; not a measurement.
{"reaction": "[BMe3]2 → 2 BMe3", "what": "Splitting the dimer of trimethylborane, in the gas", "ligands": {"Me": "methyl"}, "about": "Each species is calculated as one uncharged molecule in vacuum, in its lowest form found, whatever its form in a real solid, liquid or vapour. Molecules are chosen to fill series, and some have never been made.", "series": ["Splitting the dimer of MMe3, in the gas", "Splitting the dimer of BMe2Z, in the gas", "Splitting the dimer of BZ3, in the gas"], "method": {"program": "The DFT code, in Gaussian basis sets, with all electrons and scalar relativity (X2C).", "structures": "Shapes, conformers and spins were searched with the learned potential OrbMol-v2. The lowest few of each spin were then relaxed in PBE0-D3(BJ), which also gave the harmonic vibrations. That used x2c-TZVPPall on C and H, and the energies' basis on other atoms.", "energies": "Single points on those structures, each with a search for lower electronic states, in x2c-TZVPPall (quadruple zeta from K on) with added diffuse functions, and with no counterpoise correction. Open shells are unrestricted, and so is a singlet where that lowers it. Each species has the spin that is lowest in ωB97M-V, which is the main method. ωB97M(2) is a double hybrid.", "CCSD(T)": "On restricted Hartree–Fock orbitals, in x2c-TZVPPall, plus MP2's change on going to x2c-QZVPPall with added diffuse functions. Hf to Hg instead have cc-pwCVTZ-PP and cc-pwCVQZ-PP, with core potentials. The valence is correlated, with any shells just under it, and the rest is frozen. It isn't extrapolated to a complete basis.", "thermal_terms": "An ideal gas at 1 bar, of rigid rotors with PBE0-D3(BJ)'s unscaled harmonic vibrations. The entropy of modes under about 100 cm⁻¹ is damped by Grimme's formula. Only one conformer counts, so entropies and free energies of floppy molecules are rough. All the methods share these terms, and the spin–orbit shift.", "charges_and_bond_orders": "Intrinsic charges and spin populations come from the DFT code's own form of intrinsic atomic orbitals, and bond orders are Wiberg–Mayer indices in similar orbitals.", "spin_orbit_coupling": "Only degenerate radicals' first-order lowering is counted, from their PBE0 orbitals, or for a free atom from the DFT code's built-in PBE atom."}, "check_against_measurements": "This reaction counts as unchecked, as the check had too few cases like it. On 20 measured enthalpies of splitting dimers (halides of Li, Na, K, Al, Ga, In, Sn and Fe, and Al2Me6), ωB97M-V is off by a mean of 5 kJ/mol (3.1%), and passes the marks that were set beforehand.", "check_of_the_search": "Of 139 random reactions that were searched again, with 2.5 times the effort and other random starts, 0 of 263 species and 2 of 32 saddles came out over 4 kJ/mol lower. The largest fall in a barrier was 41 kJ/mol (13%). The reaction enthalpies moved by a mean of 0.1 kJ/mol (0.04%). That leaves out 1 whose repeat hadn't ended.", "products_less_reactants": {"enthalpy_at_298_K_kJ_per_mol": {"ωB97M-V": 7.2, "PBE0-D3(BJ)": 7.8, "r²SCAN-D4": 6.7, "ωB97M(2)": 5.6, "CCSD(T)": 7.3}, "agreement": "The 5 values agree on its sign. They span 2 kJ/mol, or 30% of ωB97M-V's.", "its_parts_kJ_per_mol": {"ωB97M-V electronic energy": 12.5, "spin–orbit shift": 0.0, "PBE0-D3(BJ) zero-point energy": -2.8, "heating to 298 K": -2.4}, "PBE0-D3(BJ)_entropy_at_298_K_J_per_mol_K": 140, "ωB97M-V_Gibbs_energy_at_1_bar_kJ_per_mol": {"298 K": -35, "500 K": -67, "700 K": -100}, "D3(BJ)_dispersion's_part_of_PBE0's_value_kJ_per_mol": 13.6}, "ceilings_on_the_rate": {"method": "A rough ceiling, as no path was searched: the equilibrium constant, times the rate at which the two products would rejoin if every collision of hard spheres 5 Å across did so, and at most kT/h. A barrier to rejoining, a change of spin or the need to line up makes the real rate lower, perhaps by powers of ten. It's the forward rate alone, in the high-pressure limit, so a small molecule at a reactor's pressure can be far slower, and a surface far faster. The rates aren't checked against measurements, and an error of 10 kJ/mol changes one 8-fold at 300 °C. The methods share their entropies, whose error can be tenfold too, and isn't in the spread.", "200 °C": "In every method it's at the cap that kT/h sets, 10^13.0 per s, so the energies don't limit it.", "300 °C": "In every method it's at the cap that kT/h sets, 10^13.1 per s, so the energies don't limit it.", "400 °C": "In every method it's at the cap that kT/h sets, 10^13.1 per s, so the energies don't limit it."}, "species": [{"species": "[BMe3]2", "name": "trimethylborane dimer", "formula": "C6H18B2", "spin": "singlet", "starts_relaxed": {"by the learned potential": 40, "by DFT, until clearly higher": 5}, "in_PBE0-D3(BJ)": {"bonds_to_the_centre": [{"ligand": "Me", "count": 6, "distances_Å": {"B–C": 1.568}, "bond_order": 1.03, "relaxed_force_constant_N_per_m": 368, "ligand's_intrinsic_charge_e": -0.13}], "angles_degrees": {"C–B–C": [120]}, "distance_between_the_centres_Å": 3.673, "bond_order_between_the_centres": 0.0, "centre's_charge_e": {"intrinsic": 0.4, "Bader": 2.01}, "dipole_moment_D": 0.0, "highest_filled_level_eV": -8.5, "orbital_gap_eV": 7.91, "zero_point_energy_kJ_per_mol": 593.7, "entropy_at_298_K_J_per_mol_K": 504, "strongest_harmonic_infrared_bands_[cm⁻¹,km/mol]": [[978, 89], [1184, 172], [1325, 492], [3082, 59], [3123, 150]], "atoms_Å": "B 0.000 0.000 0.000; C 0.939 -1.164 0.470; H 0.595 -1.722 1.343; H 1.079 -1.872 -0.356; H 1.944 -0.777 0.677; C -1.351 0.269 0.750; H -1.952 1.090 0.355; H -1.962 -0.641 0.748; H -1.149 0.466 1.809; C 0.407 0.890 -1.225; H 1.377 0.660 -1.670; H 0.393 1.949 -0.945; H -0.358 0.799 -2.005; B 1.728 2.344 2.237; C 0.789 3.509 1.767; H 1.134 4.067 0.895; H 0.649 4.216 2.594; H -0.216 3.122 1.561; C 3.079 2.076 1.488; H 3.683 1.259 1.887; H 3.688 2.988 1.483; H 2.876 1.872 0.430; C 1.320 1.454 3.462; H 0.348 1.680 3.904; H 1.340 0.394 3.183; H 2.083 1.550 4.244"}}, {"species": "BMe3", "name": "trimethylborane", "formula": "C3H9B", "spin": "singlet", "starts_relaxed": {"by the learned potential": 16, "by DFT, until clearly higher": 1}, "in_PBE0-D3(BJ)": {"bonds_to_the_centre": [{"ligand": "Me", "count": 3, "distances_Å": {"B–C": 1.568}, "bond_order": 1.03, "relaxed_force_constant_N_per_m": 368, "ligand's_intrinsic_charge_e": -0.14}], "angles_degrees": {"C–B–C": [120]}, "centre's_charge_e": {"intrinsic": 0.41, "Bader": 2.01}, "dipole_moment_D": 0.0, "highest_filled_level_eV": -8.5, "orbital_gap_eV": 8.29, "zero_point_energy_kJ_per_mol": 295.4, "entropy_at_298_K_J_per_mol_K": 322, "strongest_harmonic_infrared_bands_[cm⁻¹,km/mol]": [[985, 27], [1180, 108], [1324, 262], [3081, 29], [3124, 89]], "atoms_Å": "B 0.000 0.000 0.000; C 1.081 -0.205 -1.118; H 1.787 0.635 -1.079; H 0.628 -0.141 -2.113; H 1.655 -1.131 -1.052; C -0.105 -1.022 1.185; H 0.853 -1.059 1.718; H -0.892 -0.817 1.913; H -0.245 -2.036 0.796; C -0.974 1.227 -0.068; H -1.012 1.754 0.891; H -1.993 0.848 -0.220; H -0.764 1.949 -0.860"}}], "notes_on_the_results": {"remarks": ["The lowest dimer found is a loose pair, with no bonded bridge."]}, "run_times": ["search over shapes, conformers and spins, with the learned potential OrbMol-v2, 2 runs (13 to 26 atoms): 24 to 159 s each on 4 vCPUs (AMD EPYC).", "PBE0-D3(BJ) relaxations and vibrations, in the DFT code (26 atoms): 113 s on 8 vCPUs (AMD EPYC).", "single points in four functionals, with PBE0's charges and bond orders, in the DFT code (26 atoms): 86 s on 8 vCPUs (AMD EPYC).", "PBE0-D3(BJ) relaxations and vibrations, in the DFT code (13 atoms): 20 s on 4 vCPUs (AMD EPYC).", "single points in four functionals, with PBE0's charges and bond orders, in the DFT code (13 atoms): 42 s on 4 vCPUs (AMD EPYC).", "CCSD(T) in a triple-zeta basis, and MP2 in a quadruple-zeta one, in the DFT code (26 atoms): 334 s on 32 vCPUs (AMD EPYC).", "CCSD(T) in a triple-zeta basis, and MP2 in a quadruple-zeta one, in the DFT code (13 atoms): 21 s on 8 vCPUs (AMD EPYC)."]}